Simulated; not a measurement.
{"formula": "GdNiB5O10", "space_group": "P2_1/c", "property": "orbital make-up of the electronic states", "method": {"name": "r²SCAN+U (U = 2.4 eV on Ni), with Löwdin's projections of the states", "program": "our DFT code", "known_error": "In our tests on eleven compounds of Cr to Ni, VASP's U, which acts on other orbitals than our DFT code's, gave the d states 1 to 9 points more of the valence edge, in one made the lowest empty state another band's, and moved the d states' centre up by up to 0.4 eV and the anion's p down by up to 0.6 in the five where those were compared, while another choice of orbitals often changes a share by 10 to 60% of itself."}, "notes": ["Our DFT code projects the states on free atoms' orbitals, made orthogonal by Löwdin's method, and our own script averages over energy, so counts and shares are approximate.", "A shell's centre is the mean energy of the middle 80% of its filled states, over all its element's atoms, and its marks are the means around their 10% and 90% points. Its count includes its share of the bonds, so a formally empty shell has one too.", "What a shell has below the lowest energy that is counted, as in the 2s bands of N, O and F, is left out, so its count can be short.", "r²SCAN puts Gd's filled 4f states about 3 eV too high, and its empty ones too low.", "Energies are from the valence-band top, and states are counted down to −12 eV. A shell may have gaps between its marks, so its centre is a mean and needn't be a level. Weight in a distant band can pull a mark far out, and the centre too.", "The U lowers the filled states of the shell that it acts on and raises the empty ones, so these figures depend on its size.", "The shares of the highest filled and the lowest empty state are means over any states that are degenerate with them. Those within 0.3 eV can differ, since a flatter band nearby can outweigh that state.", "The rest of the states lies in shells that aren't named, such as most elements' outer s, or in no orbital, as between the atoms. Most metals' empty p shells aren't projected on, so their neighbours' counts and shares take in part of that weight.", "The d shell of Gd is wide enough to take in part of the neighbours' states, so its weight in the filled states can be too high.", "These states are calculated without spin–orbit coupling, which would split Gd 4f.", "The remaining notes are on the crystal's structure and ground state.", "In our tests on oxides, the gap in r²SCAN with a U missed measured ones by 0.5 eV on average, and was about as often too wide as too narrow.", "r²SCAN+U can choose the wrong magnetic order, or give one to a crystal that really has none."], "caution": "The crystal's structure or ground state is in some doubt; see the notes after the results.", "structure": {"cell": {"a": 8.533, "b": 7.564, "c": 12.307, "beta": 129.98}, "sites": [["Gd", "4e", 0.0556, 0.1794, 0.2375], ["Ni", "4e", 0.4712, 0.5897, 0.8713], ["B", "4e", 0.0866, 0.6759, 0.6048], ["B", "4e", 0.1556, 0.6017, 0.994], ["B", "4e", 0.2794, 0.0337, 0.0567], ["B", "4e", 0.3413, 0.575, 0.255], ["B", "4e", 0.4767, 0.1881, 0.9107], ["O", "4e", 0.0272, 0.7284, 0.9813], ["O", "4e", 0.0958, 0.1082, 0.9205], ["O", "4e", 0.1187, 0.5562, 0.8743], ["O", "4e", 0.1913, 0.7044, 0.2273], ["O", "4e", 0.2344, 0.5288, 0.6496], ["O", "4e", 0.3143, 0.0925, 0.8], ["O", "4e", 0.3134, 0.5346, 0.1242], ["O", "4e", 0.3299, 0.6236, 0.51], ["O", "4e", 0.4217, 0.1509, 0.4292], ["O", "4e", 0.4558, 0.1518, 0.1385]], "relaxed_in": "r²SCAN+U (U = 2.4 eV on Ni)", "starting_structure": "a measured one from the Crystallography Open Database"}, "values": {"filled_shells": {"Gd 5d": {"electrons_per_atom": 1.1, "centre_eV": -3.1, "lower_mark_eV": -6.3, "upper_mark_eV": -1.0}, "Gd 4f": {"electrons_per_atom": 7.1, "centre_eV": -2.44, "lower_mark_eV": -2.8, "upper_mark_eV": -1.9}, "Ni 3d": {"electrons_per_atom": 8.2, "centre_eV": -2.44, "lower_mark_eV": -4.9, "upper_mark_eV": -0.7}, "B 2p": {"electrons_per_atom": 1.1, "centre_eV": -5.4, "lower_mark_eV": -7.6, "upper_mark_eV": -2.5}, "O 2p": {"electrons_per_atom": 4.9, "centre_eV": -3.25, "lower_mark_eV": -7.3, "upper_mark_eV": -0.6}}, "shares_within_0.3_eV_of_the_valence_band_top_percent": {"O 2p": 84, "Ni 3d": 12, "B 2p": 1, "Gd 5d": 1, "Gd 4f": 1, "the rest": 2}, "shares_within_0.3_eV_of_the_conduction_band_bottom_percent": {"Ni 3d": 88, "O 2p": 7, "B 2p": 1, "the rest": 3}, "shares_of_the_highest_filled_state_percent": {"O 2p": 80, "Ni 3d": 16, "Gd 5d": 1, "B 2p": 1, "the rest": 2}, "shares_of_the_lowest_empty_state_percent": {"Ni 3d": 88, "O 2p": 7, "B 2p": 1, "Gd 5d": 1, "the rest": 4}, "other_spins_edge_below_the_valence_band_top_eV": 0.17, "other_spins_edge_above_the_conduction_band_bottom_eV": 0.71, "top_and_bottom_have_opposite_spins": true}, "ground_state": {"method": "r²SCAN+U", "program": "our DFT code", "energy_above_hull_meV_per_atom": 0, "magnetic_order": "ferrimagnetic", "kind_of_order_is_decided_in_this_method": false}, "notes_on_the_results": {"notes": ["The remaining notes are on the crystal's structure and ground state.", "The magnetic order is undecided, since the lowest states are too close to rank with confidence."]}, "run_times": {"this_property": ["Our DFT code, r²SCAN+U single point with density of states (68 atoms, 36 k-points, 336-point k-mesh for the density of states, spin-polarised): 8.8 min on 16 vCPUs (AMD EPYC)."]}}